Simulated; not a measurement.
{"formula": "TbReB4", "space_group": "Pbam", "property": "relaxed structure and formation energy", "method": {"name": "r²SCAN", "program": "our DFT code", "known_error": "On compounds of trivalent lanthanides with 4f in the core in our tests, it missed measured volumes by 1.5% and five formation enthalpies by 0.1 eV per atom on average. Its competing phases and elements may have used one too. Put on one zero, their energies agreed within 0.13 meV per atom in nine of ten, but about one magnetic run in fifty ended in another state."}, "notes": ["A learned potential took the relaxation's first steps, and DFT finished it. No distortion of lower symmetry was looked for, except any that an order of spins or orbitals brings, so the crystal may be unstable against one.", "The values with spin–orbit coupling rest on a further run, with no atom moved. All the others leave it out. In our tests on six compounds, our DFT code and VASP differed by 0.01 eV per atom on average in the coupling's effect on the formation energy. The coupling's change in the states at the Fermi level is from a coarse mesh of k-points, which in our tests left it up to 0.06 per eV per atom off.", "The hull is built from a list of measured and predicted phases of these elements, in the same method. Most of those were relaxed by a learned potential and then loosely by DFT, which in a few left the potential's cell as it was.", "The states at the Fermi level are averaged over about 0.1 eV.", "A label such as B1 counts that element's sites, in the structure's order.", "The formation energy is relative to hcp Tb (taken without spin, though weak 5d moments would lower it by about 20 meV per atom), hcp Re and α-rhombohedral B.", "Our list of phases has no other structure of this formula, so none was compared.", "Tb is calculated as trivalent, with its 4f electrons held in the core, so their moment and levels are left out. Its PAW file is pslibrary's, regenerated with an added f projector that was set by agreement with VASP.", "Holding 4f in the core leaves false steps in formation energy from one lanthanide to the next. The energy above the hull mostly cancels these steps. A frozen 4f shell overstates the lanthanides' contraction. In our r²SCAN tests against measured cells, insulators' volumes were typically 2% too large with Pr or Nd and 1 to 2% too small with Dy to Tm, against 0.5% too large with Y, La or Lu.", "Its values with spin–orbit coupling are our DFT code's without it, plus the changes that VASP finds in r²SCAN, since our DFT code can't add it with our PAW files that hold 4f electrons in the core."], "values": {"formation_energy_eV_per_atom": -0.648, "energy_above_hull_meV_per_atom": 0, "band_gap_eV": 0.0, "states_at_fermi_level_per_eV_per_atom": 0.25, "unenhanced_sommerfeld_coefficient_mJ_per_K2_per_mol_of_atoms": 0.59, "density_g_per_cm3": 10.34, "volume_Å3_per_atom": 10.39, "magnetic_order_without_4f_moments": "none", "formation_energy_with_spin_orbit_eV_per_atom": -0.637, "band_gap_with_spin_orbit_eV": 0.0, "states_at_fermi_level_with_spin_orbit_per_eV_per_atom": 0.24, "dimensions_of_bonding": 3, "is_polar": false, "nearest_neighbours_Å": {"B–B": 1.74, "Re–B": 2.32, "Tb–B": 2.67}, "neighbours": {"Tb": "14 B at 2.67 to 2.81 Å, 4 Re (2 at 3.04, 1 at 3.10 and 1 at 3.11 Å) and 5 Tb (2 at 3.62, 2 at 3.77 and 1 at 3.78 Å)", "Re": "10 B at 2.32 to 2.38 Å, 1 Re at 2.55 Å and 4 Tb (2 at 3.04, 1 at 3.10 and 1 at 3.11 Å)", "B1": "3 B (1 at 1.75, 1 at 1.83 and 1 at 1.85 Å), 2 Re at 2.37 Å and 4 Tb (2 at 2.72 and 2 at 2.81 Å)", "B2": "3 B (2 at 1.74 and 1 at 1.75 Å), 4 Re (2 at 2.37 and 2 at 2.38 Å) and 2 Tb at 2.67 Å", "B3": "3 B (1 at 1.74, 1 at 1.80 and 1 at 1.82 Å), 2 Re at 2.36 Å and 4 Tb (2 at 2.76 and 2 at 2.77 Å)", "B4": "3 B (1 at 1.82, 1 at 1.83 and 1 at 1.85 Å), 2 Re at 2.32 Å and 4 Tb (2 at 2.75 and 2 at 2.80 Å)"}, "lowest_mixture_of_other_formulas": [{"formula": "Tb2ReB6", "space_group": "Pbam", "share_of_atoms": 0.75, "formation_energy_eV_per_atom": -0.678, "structure_is_from": "the Materials Project"}, {"formula": "ReB2", "space_group": "P6_3/mmc", "share_of_atoms": 0.25, "formation_energy_eV_per_atom": -0.459, "structure_is_from": "the Materials Project"}], "energy_above_that_mixture_meV_per_atom": -25}, "structure": {"cell": {"a": 5.972, "b": 11.553, "c": 3.616}, "sites": [["Tb", "4g", 0.1258, 0.1503, 0], ["Re", "4g", 0.1319, 0.4134, 0], ["B", "4h", 0.0234, 0.6916, 0.5], ["B", "4h", 0.1136, 0.5471, 0.5], ["B", "4h", 0.1375, 0.9685, 0.5], ["B", "4h", 0.214, 0.8156, 0.5]], "relaxed_in": "r²SCAN", "before_relaxation": {"source": "a calculated one from the Materials Project", "space_group": "Pbam", "cell": {"a": 5.979, "b": 11.558, "c": 3.619}, "sites": [["Tb", "4g", 0.1263, 0.1503, 0], ["Re", "4g", 0.1326, 0.413, 0], ["B", "4h", 0.0231, 0.6916, 0.5], ["B", "4h", 0.1137, 0.5471, 0.5], ["B", "4h", 0.1374, 0.9685, 0.5], ["B", "4h", 0.2133, 0.8155, 0.5]]}}, "notes_on_the_results": {"notes": ["The relaxed crystal is itself among the listed phases, one from the Materials Project, and the Materials Project or the COD lists a sample in its space group.", "No lower state came from starting with parallel or opposed spins."]}, "run_times": {"relaxation_and_ground_state": ["The learned potential PET-OMat, first guess at the structure, which DFT may not use (24 atoms): 10 s on 4 vCPUs (Intel Xeon).", "Our DFT code, r²SCAN single point, 3 runs (24 atoms): from 19 s (144 k-points, light settings) to 25 s (48 k-points, spin-polarised) on 4 vCPUs (AMD EPYC), summing to 67 s.", "Our DFT code, r²SCAN single point, 9 runs: from 10 s (24 atoms, 150 k-points, spin-polarised, light settings) to 24 s (48 atoms, 72 k-points, spin-polarised, light settings) on 16 vCPUs (AMD EPYC), summing to 2.4 min.", "Our DFT code, r²SCAN relaxation (24 atoms, 160 k-points, 5 steps): 15 s on 16 vCPUs (AMD EPYC).", "Our DFT code, r²SCAN single point with band energies (24 atoms, 210 k-points, bands at 179 k-points): 15 s on 16 vCPUs (AMD EPYC)."]}}